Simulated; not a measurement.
{"series": "Guests put into the same voids of amorphous W₄N, in which only the guest changes", "guest": "V", "host": "amorphous W₄N", "what": "One extra V atom, put in turn into each cell's roomiest void and the roomiest that lies 4.5 Å or more from that, and the lowest way that was found out of the place in which it comes to rest. That can be the site of a host atom, which it has pushed away. These are single hops, often uphill or with neighbours moving too, and not a path across the film.", "method": "Plane-wave PAW DFT in our DFT code, in neutral cells at the host's own lattice, with a Gaussian smearing of 0.1 eV and no vibrational terms. r²SCAN relaxed the atoms to about 0.025 eV/Å, and ran climbing-image elastic bands to 0.06, at the one k-point (¼, ¼, ¼) and without the program's default test that a top has only one unstable direction. Its energies are single points with a search for lower electronic states, on a shifted 2×2×2 mesh, with a smooth cutoff centred on 510 eV, and are extrapolated to no smearing. PBEsol and RPBE have the same structures, scaled to the host's volume in that functional, with no relaxation or search of their own, so a very low barrier can come out negative. They start from r²SCAN's state, or for a foreign guest from V to Ni afresh, with a moment on it.", "search": "The learned potential PET-MAD-S 1.6 let the guest fall, up to six times, to any lower state that it found within 2 Å or behind a barrier under 0.3 eV. It then pulled it in up to 16 directions until it rested in a well 2 Å or more away, and relaxed up to six of those paths. r²SCAN ran up to four of the lowest. From r²SCAN's start, another learned potential then made bands to up to 32 points around the guest, and r²SCAN ran up to three of the lowest. Where r²SCAN met a lower start, both searches proposed again from there, for up to six rounds in all. r²SCAN's lowest band from the last start that moves the guest 1.8 Å or more is given, with any that ends in a well preferred. In 2 of the voids a like guest's result pointed to a much lower path or site, so its path, or its whole structure with this guest in its place, was tried too, with more rounds from any lower start. ", "definitions": "The solution energy is the cell's with the guest, less the host's and that of an atom of the guest's element. Where the host relaxed to a lower state once the guest was taken out, that state is the reference (host_settled_by_eV). The barrier is the path's top over its start, and the top over the element is the sum of those two. Any settling of the glass along the path counts in its top and end. Where the guest's resting place includes the chief moves of a still lower state, which the same cell reached once a guest was taken out in another run, that one is the reference (host_settled_in_another_run_by_eV). An element's reference is its crystal, relaxed in each functional: body-centred cubic V. A rate is (kT/h) exp(−barrier/kT), with that prefactor assumed, for a guest that is already at the start. It ignores the hop back, and so is no rate of diffusion. Neighbours lie within 0.45 Å of the sum of the two covalent radii. Charges and volumes are Bader's, and are null where the program warned of unstable basins at or beside the guest, and for Be, whose charges proved erratic. Moments are Hirshfeld's, and in a host that is otherwise no magnet a small one on the cell alone may be an artefact. atoms_near lists those within 3.6 Å of the guest, by their x, y and z from it in Å. band is at the one k-point, and gives each image's distance of the guest from its start in Å, and its energy in eV. Of the other bands, an unfinished one was usually stopped as too high, so its top is no saddle, and one to no well ends under 0.05 eV below its top. band's_warnings are the program's own codes. estimated_change_at_a_relaxed_volume_eV comes from the pressures and the bulk modulus, and isn't included in any value.", "lab_check": "This missed its check. It rests on three loose measurements of Cu's activation energy, with a mark of 25% on average. The last probably includes the energy of solution, and our mean top over the element is 58% under it. We found no value that we could use for amorphous Ta–N, Ta–Si–N, Ti–Si–N, W–N or a carbide. In 32 scored cases in metallic glasses the same barrier was on average 53% off, and too low in all. So these single hops' barriers and rates shouldn't be taken for those of long-range diffusion. No solution energy was checked.", "known_errors": "Sites differ, so in nitrides and carbides a case's mean solution energy has a standard error of about 0.24 eV (34% of its typical size), and its mean barrier one of 0.23 eV (18%). In other hosts those are 0.16 eV (26%) and 0.18 eV (16%). A missed path leaves a barrier too high, and a missed site leaves a solution energy too high and usually its barrier too low. A settling of the glass that no run exposed counts as binding, and leaves a solution energy too low. The later rounds of the search lowered the first round's top by over 0.1 eV in 161 of 791 voids. In 5% of hops the motion across the top is chiefly the host's, so the barrier of the guest's own step may differ. In 15 cases, a search twice as hard from another seed moved 90 solution energies by a mean of 0.24 eV (31% of their mean size): 22 down and 14 up by over 0.1 eV, and at worst by 2.0. It moved 88 barriers by a mean of 0.29 eV (22% of their mean size): 22 down and 24 up by over 0.1 eV, and at worst by 2.5. It moved those 15 cases' mean barriers by a mean of 0.16 eV (12% of their mean size). Going from the one k-point to the mesh moved 1309 barriers of voids and vacancies by a mean of 0.05 eV (5% of their mean size), and a 3×3×3 mesh then moved 16 voids' barriers by a mean of 0.02 eV (1% of their mean size). VASP's r²SCAN, on the same structures, differed from 23 barriers by a mean of 0.005 eV (0.5% of their mean size). The test of a top's order left 13 voids' barriers unchanged, 12 of them in metallic glasses. Three more, in trial cells of nitrides, gave no comparison, as the repeat found a lower start. No larger cell was tried.", "the_host": {"cells": "3 periodic cells with no surface, chosen from four or five for a low energy and no strong Bragg peak, though so small a cell can be partly ordered or demixed. Learned potentials quenched them from the melt (NEP89, under 1 GPa, at about 200 and 600 K/ps; PET-MAD-S 1.6 at about 1000 K/ps), with springs to keep hot anions from pairing. The learned PET-MAD-S 1.6 annealed each briefly and kept whichever of 550 or more local disturbances, swaps of unlike atoms among them, lowered it, and r²SCAN relaxed it to about zero stress. Such a glass can still settle further, and a deposited film can be more porous, less pure or crystalline.", "atoms_in_a_cell": {"N": 20, "W": 80}, "in_r²SCAN_without_spin": {"density_g_cm3": 17.42, "one_cell's_rough_bulk_modulus_GPa": 300, "states_at_the_Fermi_level_per_eV_and_atom": 0.53, "mean_Bader_charges_e": {"N": -1.56, "W": 0.39}}}, "over_the_voids": {"solution_energy_eV": {"count": 6, "mean": {"r²SCAN": -0.15, "PBEsol": -0.09, "RPBE": -0.04}, "r²SCAN's_range": [-1.67, 0.81], "r²SCAN's_standard_error": 0.38, "methods'_agreement_beyond_0.05_eV": {"on_each_member's_sign": {"agree": 6, "disagree": 0}, "on_each_pair's_order": {"agree": 14, "disagree": 1}}}, "barrier_eV": {"count": 6, "mean": {"r²SCAN": 1.74, "PBEsol": 1.7, "RPBE": 1.6}, "r²SCAN's_range": [1.14, 2.41], "r²SCAN's_standard_error": 0.2, "methods'_agreement_beyond_0.05_eV": {"on_each_member's_sign": {"agree": 6, "disagree": 0}, "on_each_pair's_order": {"agree": 14, "disagree": 1}}}, "top_over_the_element_eV": {"count": 6, "mean": {"r²SCAN": 1.59, "PBEsol": 1.61, "RPBE": 1.56}, "r²SCAN's_range": [-0.14, 2.95], "r²SCAN's_standard_error": 0.46, "methods'_agreement_beyond_0.05_eV": {"on_each_member's_sign": {"agree": 5, "disagree": 1}, "on_each_pair's_order": {"agree": 15, "disagree": 0}}}}, "voids": [{"cell": 1, "solution_energy_eV": {"r²SCAN": 0.54, "PBEsol": 0.56, "RPBE": 0.48}, "barrier_eV": {"r²SCAN": 2.41, "PBEsol": 2.49, "RPBE": 2.21}, "top_over_the_element_eV": {"r²SCAN": 2.95, "PBEsol": 3.05, "RPBE": 2.69}, "end_over_start_eV": {"r²SCAN": 0.84, "PBEsol": 0.94, "RPBE": 0.89}, "log10_of_the_hop's_rate_per_s": {"100 °C": {"r²SCAN": -19.7, "PBEsol": -20.8, "RPBE": -16.9, "spread": 3.9}, "400 °C": {"r²SCAN": -4.9, "PBEsol": -5.5, "RPBE": -3.4, "spread": 2.1}}, "in_r²SCAN": {"start's_distance_from_the_void_Å": 1.0, "at_the_start": {"neighbours": {"W": {"count": 12, "shortest_Å": 2.38, "mean_Å": 2.8}}, "charge_e": 0.57, "volume_Å³": 9.9, "moment_μB": 0.0}, "host_atoms_displaced_over_1_Å_at_the_start": {"N": 1}, "rise_in_the_cell's_pressure_on_insertion_GPa": 2.72, "estimated_change_at_a_relaxed_volume_eV": {"solution_energy": -0.12, "barrier": -0.16}, "at_the_top": {"neighbours": {"N": {"count": 1, "shortest_Å": 1.96, "mean_Å": 1.96}, "W": {"count": 11, "shortest_Å": 2.42, "mean_Å": 2.86}}, "charge_e": 0.89, "volume_Å³": 9.9, "moment_μB": 0.0}, "moving_most_across_the_top": "W, 2.5 Å from the guest", "at_the_end": {"neighbours": {"N": {"count": 2, "shortest_Å": 1.8, "mean_Å": 1.9}, "W": {"count": 9, "shortest_Å": 2.47, "mean_Å": 2.79}}, "charge_e": 0.99, "volume_Å³": 9.4, "moment_μB": 0.0}, "jump_Å": 2.75, "neighbours_left_behind": 7, "other_atoms_that_moved_over_1_Å": ["W 2.3"], "band": [[0.0, 0.0], [0.1, 0.24], [0.3, 0.87], [0.8, 1.48], [1.2, 2.15], [1.5, 2.5], [1.6, 1.86], [1.7, 1.18], [1.9, 1.2], [2.6, 1.09], [2.8, 0.88]], "other_bands'_tops_eV": ["2.54", "2.62", "2.81 (unfinished)", "3.40 (unfinished)", "4.28 (unfinished)"], "moved_with_spin": false, "rise_in_the_cell's_pressure_from_start_to_top_GPa": 1.49}}, {"cell": 1, "solution_energy_eV": {"r²SCAN": 0.81, "PBEsol": 0.79, "RPBE": 0.79}, "barrier_eV": {"PBEsol": 1.3, "RPBE": 1.23}, "top_over_the_element_eV": {"r²SCAN": 2.14, "PBEsol": 2.1, "RPBE": 2.02}, "end_over_start_eV": {"r²SCAN": -1.09, "PBEsol": -1.16, "RPBE": -1.06}, "log10_of_the_hop's_rate_per_s": {"100 °C": {"r²SCAN": -5.1, "PBEsol": -4.7, "RPBE": -3.7, "spread": 1.4}, "400 °C": {"r²SCAN": 3.2, "PBEsol": 3.4, "RPBE": 4.0, "spread": 0.8}}, "in_r²SCAN": {"start's_distance_from_the_void_Å": 0.8, "at_the_start": {"neighbours": {"N": {"count": 2, "shortest_Å": 1.99, "mean_Å": 2.0}, "W": {"count": 12, "shortest_Å": 2.44, "mean_Å": 2.91}}, "charge_e": 0.92, "volume_Å³": 9.7, "moment_μB": 0.0}, "host_atoms_displaced_over_1_Å_at_the_start": {}, "rise_in_the_cell's_pressure_on_insertion_GPa": 3.27, "estimated_change_at_a_relaxed_volume_eV": {"solution_energy": -0.17, "barrier": 0.02}, "at_the_top": {"neighbours": {"N": {"count": 2, "shortest_Å": 2.03, "mean_Å": 2.1}, "W": {"count": 9, "shortest_Å": 2.41, "mean_Å": 2.85}}, "charge_e": 0.84, "volume_Å³": 10.0, "moment_μB": 0.0}, "moving_most_across_the_top": "the guest", "at_the_end": {"neighbours": {"N": {"count": 2, "shortest_Å": 2.02, "mean_Å": 2.05}, "W": {"count": 11, "shortest_Å": 2.47, "mean_Å": 2.84}}, "charge_e": 0.93, "volume_Å³": 9.5, "moment_μB": 0.0}, "jump_Å": 2.55, "neighbours_left_behind": 8, "other_atoms_that_moved_over_1_Å": ["W 1.4"], "band": [[0.0, 0.0], [0.1, 0.06], [0.1, 0.17], [0.1, 0.24], [0.3, 0.34], [0.8, 0.92], [1.2], [1.6, 1.04], [2.1, 0.51], [2.5, -0.83], [2.5, -1.01]], "other_bands'_tops_eV": ["1.19", "1.19", "1.42 (unfinished)", "2.98 (unfinished)", "3.54 (unfinished)"], "moved_with_spin": false, "rise_in_the_cell's_pressure_from_start_to_top_GPa": -0.16}}, {"cell": 2, "solution_energy_eV": {"r²SCAN": 0.36, "PBEsol": 0.65, "RPBE": 0.47}, "barrier_eV": {"r²SCAN": 2.05, "PBEsol": 1.93, "RPBE": 1.88}, "top_over_the_element_eV": {"r²SCAN": 2.41, "PBEsol": 2.59, "RPBE": 2.35}, "end_over_start_eV": {"r²SCAN": 0.59, "PBEsol": 0.67, "RPBE": 0.53}, "log10_of_the_hop's_rate_per_s": {"100 °C": {"r²SCAN": -14.8, "PBEsol": -13.2, "RPBE": -12.5, "spread": 2.3}, "400 °C": {"r²SCAN": -2.2, "PBEsol": -1.3, "RPBE": -0.9, "spread": 1.3}}, "host_settled_in_another_run_by_eV": {"r²SCAN": 0.29}, "in_r²SCAN": {"start's_distance_from_the_void_Å": 0.9, "at_the_start": {"neighbours": {"N": {"count": 1, "shortest_Å": 2.0, "mean_Å": 2.0}, "W": {"count": 12, "shortest_Å": 2.47, "mean_Å": 2.87}}, "charge_e": 0.86, "volume_Å³": 9.7, "moment_μB": 0.0}, "host_atoms_displaced_over_1_Å_at_the_start": {"N": 2, "W": 2}, "rise_in_the_cell's_pressure_on_insertion_GPa": 3.02, "estimated_change_at_a_relaxed_volume_eV": {"solution_energy": -0.2, "barrier": -0.05}, "at_the_top": {"neighbours": {"N": {"count": 1, "shortest_Å": 1.9, "mean_Å": 1.9}, "W": {"count": 12, "shortest_Å": 2.39, "mean_Å": 2.92}}, "charge_e": 0.8, "volume_Å³": 10.0, "moment_μB": 0.0}, "moving_most_across_the_top": "the guest", "at_the_end": {"neighbours": {"N": {"count": 1, "shortest_Å": 2.09, "mean_Å": 2.09}, "W": {"count": 13, "shortest_Å": 2.49, "mean_Å": 2.9}}, "charge_e": 0.9, "volume_Å³": 9.5, "moment_μB": 0.0}, "jump_Å": 2.44, "neighbours_left_behind": 5, "other_atoms_that_moved_over_1_Å": ["W 2.1", "W 2.1", "W 1.9", "W 1.6", "N 1.3", "W 1.2"], "band": [[0.0, 0.0], [0.1, 0.02], [0.3, 0.32], [0.4, 0.97], [1.0, 1.83], [1.5, 2.06], [1.9, 2.01], [2.0, 1.92], [2.4, 1.38], [2.4, 0.92], [2.4, 0.63]], "band's_warnings": ["neb_end_point"], "other_bands'_tops_eV": ["2.57", "4.06 (unfinished)", "4.33 (unfinished)", "4.48 (unfinished)"], "moved_with_spin": false, "rise_in_the_cell's_pressure_from_start_to_top_GPa": 0.44}}, {"cell": 2, "solution_energy_eV": {"r²SCAN": -0.27, "PBEsol": -0.3, "RPBE": -0.22}, "barrier_eV": {"r²SCAN": 1.14, "PBEsol": 1.1, "RPBE": 0.95}, "top_over_the_element_eV": {"r²SCAN": 0.87, "PBEsol": 0.8, "RPBE": 0.73}, "end_over_start_eV": {"r²SCAN": 0.58, "PBEsol": 0.66, "RPBE": 0.44}, "log10_of_the_hop's_rate_per_s": {"100 °C": {"r²SCAN": -2.5, "PBEsol": -2.0, "RPBE": 0.1, "spread": 2.6}, "400 °C": {"r²SCAN": 4.6, "PBEsol": 4.9, "RPBE": 6.0, "spread": 1.4}}, "in_r²SCAN": {"start's_distance_from_the_void_Å": 1.0, "at_the_start": {"neighbours": {"N": {"count": 2, "shortest_Å": 1.97, "mean_Å": 1.99}, "W": {"count": 10, "shortest_Å": 2.46, "mean_Å": 2.83}}, "charge_e": 0.99, "volume_Å³": 9.5, "moment_μB": 0.0}, "host_atoms_displaced_over_1_Å_at_the_start": {"N": 1, "W": 1}, "rise_in_the_cell's_pressure_on_insertion_GPa": 2.7, "estimated_change_at_a_relaxed_volume_eV": {"solution_energy": -0.12, "barrier": -0.09}, "at_the_top": {"neighbours": {"N": {"count": 2, "shortest_Å": 1.9, "mean_Å": 1.91}, "W": {"count": 10, "shortest_Å": 2.38, "mean_Å": 2.87}}, "charge_e": 1.0, "volume_Å³": 9.9, "moment_μB": 0.0}, "moving_most_across_the_top": "the guest", "at_the_end": {"neighbours": {"N": {"count": 1, "shortest_Å": 2.21, "mean_Å": 2.21}, "W": {"count": 8, "shortest_Å": 2.44, "mean_Å": 2.66}}, "charge_e": 0.66, "volume_Å³": 10.6, "moment_μB": 0.0}, "jump_Å": 2.29, "neighbours_left_behind": 7, "other_atoms_that_moved_over_1_Å": ["W 1.8", "N 1.2"], "band": [[0.0, 0.0], [0.0, 0.51], [0.1, 0.76], [0.3, 1.06], [0.3, 0.67], [0.1, 0.56], [0.2, 0.66], [0.6, 1.24], [1.1, 0.91], [1.7, 0.83], [2.3, 0.69]], "other_bands'_tops_eV": ["2.08 (unfinished)", "2.21 (unfinished)", "2.28 (unfinished)", "4.13 (unfinished)"], "moved_with_spin": false, "rise_in_the_cell's_pressure_from_start_to_top_GPa": 0.95}}, {"cell": 3, "solution_energy_eV": {"r²SCAN": -1.67, "PBEsol": -1.72, "RPBE": -1.29}, "barrier_eV": {"r²SCAN": 1.53, "PBEsol": 1.56, "RPBE": 1.35}, "top_over_the_element_eV": {"r²SCAN": -0.14, "PBEsol": -0.16, "RPBE": 0.05}, "end_over_start_eV": {"r²SCAN": 0.54, "PBEsol": 0.54, "RPBE": 0.41}, "log10_of_the_hop's_rate_per_s": {"100 °C": {"r²SCAN": -7.7, "PBEsol": -8.1, "RPBE": -5.3, "spread": 2.8}, "400 °C": {"r²SCAN": 1.7, "PBEsol": 1.5, "RPBE": 3.0, "spread": 1.5}}, "host_settled_by_eV": {"r²SCAN": 0.29}, "in_r²SCAN": {"start's_distance_from_the_void_Å": 0.6, "at_the_start": {"neighbours": {"N": {"count": 5, "shortest_Å": 1.99, "mean_Å": 2.13}, "W": {"count": 10, "shortest_Å": 2.78, "mean_Å": 2.99}}, "charge_e": 1.42, "volume_Å³": 8.9, "moment_μB": 1.0, "cell's_moment_μB": 0.8, "moment's_size_in_each_method_μB": {"r²SCAN": 1.0, "PBEsol": 0.0, "RPBE": 0.0}, "atoms_near": "N -0.20 1.98 0.16; N 1.36 0.16 -1.59; N -0.45 -2.08 -0.15; N -1.70 0.33 -1.25; N 0.00 0.29 2.27; W 2.78 -0.08 -0.06; W -1.65 -1.73 1.46; W -1.54 -1.57 -1.79; W 1.26 2.21 -1.31; W -1.30 1.76 1.94; W 1.22 -2.72 0.63; W 1.40 -1.01 2.58; W -3.18 0.04 0.18; W 1.35 -1.69 -2.35; W -1.98 2.38 -0.82"}, "host_atoms_displaced_over_1_Å_at_the_start": {"W": 2}, "rise_in_the_cell's_pressure_on_insertion_GPa": 1.18, "estimated_change_at_a_relaxed_volume_eV": {"solution_energy": -0.03, "barrier": -0.05}, "at_the_top": {"neighbours": {"N": {"count": 3, "shortest_Å": 1.88, "mean_Å": 1.94}, "W": {"count": 10, "shortest_Å": 2.49, "mean_Å": 3.05}}, "charge_e": 1.26, "volume_Å³": 9.5, "moment_μB": 0.0}, "moving_most_across_the_top": "the guest", "at_the_end": {"neighbours": {"N": {"count": 4, "shortest_Å": 1.91, "mean_Å": 2.1}, "W": {"count": 8, "shortest_Å": 2.52, "mean_Å": 2.81}}, "charge_e": 1.22, "volume_Å³": 9.1, "moment_μB": 0.0}, "jump_Å": 2.27, "neighbours_left_behind": 8, "other_atoms_that_moved_over_1_Å": [], "band": [[0.0, 0.0], [0.4, 0.37], [1.0, 1.12], [1.5, 1.53], [2.0, 1.07], [2.2, 0.7], [2.3, 0.57]], "other_bands'_tops_eV": ["1.53", "1.53", "2.85 (unfinished)", "3.22 (unfinished)"], "moved_with_spin": true, "rise_in_the_cell's_pressure_from_start_to_top_GPa": 0.94}}, {"cell": 3, "solution_energy_eV": {"r²SCAN": -0.66, "PBEsol": -0.5, "RPBE": -0.49}, "end_over_start_eV": {"r²SCAN": 1.7, "PBEsol": 1.46, "RPBE": 1.78}, "log10_of_the_hop's_rate_per_s": {"100 °C": {"r²SCAN": -14.0, "PBEsol": -11.2, "RPBE": -14.1, "spread": 2.9}, "400 °C": {"r²SCAN": -1.8, "PBEsol": -0.2, "RPBE": -1.8, "spread": 1.6}}, "host_settled_in_another_run_by_eV": {"r²SCAN": 0.29}, "in_r²SCAN": {"start's_distance_from_the_void_Å": 0.6, "at_the_start": {"neighbours": {"N": {"count": 1, "shortest_Å": 2.03, "mean_Å": 2.03}, "W": {"count": 13, "shortest_Å": 2.52, "mean_Å": 2.95}}, "charge_e": 0.85, "volume_Å³": 10.3, "moment_μB": 0.0, "atoms_near": "N -1.60 -0.52 -1.14; W 1.38 -2.04 0.54; W 0.90 1.88 1.58; W 1.59 1.67 -1.40; W -2.27 -1.40 0.50; W -0.93 2.57 -0.19; W -0.96 0.86 -2.48; W -1.93 0.82 2.04; W 1.36 -1.10 -2.39; W -0.76 -2.35 -1.67; W 3.04 0.11 -0.09; W -3.19 0.91 -0.83; N -0.56 -0.06 3.41; W -1.03 -1.89 2.71; N 2.88 -0.88 1.75; W 1.43 -0.74 3.15"}, "host_atoms_displaced_over_1_Å_at_the_start": {"N": 3, "W": 2}, "rise_in_the_cell's_pressure_on_insertion_GPa": 2.45, "estimated_change_at_a_relaxed_volume_eV": {"solution_energy": -0.1, "barrier": 0.02}, "at_the_top": {"neighbours": {"N": {"count": 1, "shortest_Å": 2.18, "mean_Å": 2.18}, "W": {"count": 10, "shortest_Å": 2.42, "mean_Å": 2.83}}, "charge_e": 0.77, "volume_Å³": 10.5, "moment_μB": 0.0, "atoms_near": "N -0.19 -0.39 2.13; W 1.56 1.77 0.53; W -2.34 0.54 0.80; W -0.63 2.02 -1.42; W 1.56 -2.00 -0.77; W -0.75 -2.19 1.48; W -1.91 -1.82 -0.82; W 1.79 -1.03 1.94; N -1.37 -0.88 -2.45; W 0.31 1.43 2.81; W -1.00 2.95 1.02; W 1.89 1.30 -2.49; N 3.23 -1.10 0.49"}, "moving_most_across_the_top": "the guest", "at_the_end": {"neighbours": {"N": {"count": 1, "shortest_Å": 1.92, "mean_Å": 1.92}, "W": {"count": 10, "shortest_Å": 2.46, "mean_Å": 2.78}}, "charge_e": 0.82, "volume_Å³": 10.3, "moment_μB": 0.0}, "jump_Å": 2.3, "neighbours_left_behind": 7, "other_atoms_that_moved_over_1_Å": ["N 1.6", "W 1.5", "W 1.3"], "band": [[0.0, 0.0], [0.1, 0.19], [0.1, 0.43], [0.1, 0.29], [0.1, 0.23], [0.7, 1.45], [1.4, 2.0], [2.0, 1.79], [2.2, 1.51], [2.3, 1.26], [2.3, 1.61]], "band's_warnings": ["neb_end_point"], "other_bands'_tops_eV": ["2.14", "2.21", "3.42 (unfinished)", "6.55 (unfinished)"], "moved_with_spin": true, "rise_in_the_cell's_pressure_from_start_to_top_GPa": -0.27}}], "run_times": ["a search for paths on the learned potential PET-MAD-S 1.6 (101 atoms): 2,492 s on 16 vCPUs (Intel Xeon).", "r²SCAN relaxations and elastic bands in our DFT code, for a guest in a void, 22 runs (101 atoms): 42 to 221 s each on one H100.", "searches for saddles and their ends with a learned potential, and not DFT, 9 runs (101 atoms): 39 to 108 s each on one shared H100.", "searches for lower electronic states, and single points in r²SCAN, PBEsol and RPBE, in our DFT code, 7 runs (100 to 101 atoms): 35 to 106 s each on one H100.", "a search for paths on the learned potential PET-MAD-S 1.6, 4 runs (101 atoms): 1,125 to 2,180 s each on 4 vCPUs (AMD EPYC).", "r²SCAN relaxation of an element's crystal in our DFT code (1 atoms): 10 s on 8 vCPUs (AMD EPYC).", "PBEsol relaxation of an element's crystal in our DFT code (1 atoms): 8 s on 8 vCPUs (AMD EPYC).", "RPBE relaxation of an element's crystal in our DFT code (1 atoms): 8 s on 8 vCPUs (AMD EPYC).", "searches for lower electronic states, and single points in r²SCAN, PBEsol and RPBE, in our DFT code, 3 runs (100 atoms): 28 to 32 s each on one H200."]}